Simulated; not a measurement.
{"formula": "Zn2SnTe4", "space_group": "P-42m", "property": "dielectric response", "method": {"name": "r²SCAN perturbation theory for the field, and r²SCAN+rVV10 finite displacements for the vibrations, at 0 K", "program": "dft", "known_error": "In our tests against measurements, in r²SCAN, electronic permittivities were typically 5% off (81 crystals)."}, "notes": ["HSE06, or a U, can also open a gap in a crystal that is really a metal, and an insulator's response then doesn't apply to it.", "The remaining notes are on the crystal's structure and ground state.", "The ground state's two gaps alone don't show whether spin–orbit coupling has inverted the bands."], "caution": "The crystal's structure or ground state is in some doubt; see the notes after the results.", "values": {"static_permittivity": null, "electronic_permittivity": null, "ionic_permittivity": null, "refractive_index": null, "principal_refractive_indices": null, "birefringence": null, "reflectance_below_the_gap": null, "electronic_polarisability_Å3_per_formula_unit": null, "static_permittivity_tensor": null, "electronic_permittivity_tensor": null, "born_charges_e": null, "infrared_active_frequencies_cm-1": null, "permittivity_that_each_adds": null, "other_optical_frequencies_cm-1": null, "highest_polar_longitudinal_frequency_cm-1": null}, "structure": {"cell": {"a": 6.055, "c": 6.008}, "sites": [["Zn", "2e", 0.5, 0, 0], ["Sn", "1b", 0.5, 0.5, 0.5], ["Te", "4n", 0.2241, 0.2241, 0.257]], "relaxed_in": "r²SCAN+rVV10", "starting_structure": "a calculated one from the Alexandria database"}, "ground_state": {"method": "r²SCAN+rVV10", "program": "dft", "energy_above_hull_meV_per_atom": 30, "magnetic_order": "none"}, "notes_on_the_results": {"notes": ["No permittivity is given. In r²SCAN+rVV10 the crystal has no gap, so it screens a steady field completely.", "The crystal has no gap in r²SCAN+rVV10, and a separate run found one of 0.36 eV in HSE06. Band gap in HSE06, with spin–orbit coupling: 0.17 eV, against 0.36 eV without it.", "The remaining notes are on the crystal's structure and ground state.", "The ground state's bands, in r²SCAN+rVV10, touch or overlap only slightly, and that functional can close a real gap."]}}